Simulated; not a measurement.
{"step": "Ir(acac)(CO)2* → Ir(CH3C(O)CC(CH3)O)(CO)2* + H*", "covered_by": "O*, 12 in the cell, or 7.4 a nm²", "abbreviations": {"acac": "acetylacetonate, C5H7O2"}, "face": "Ir(111)", "about": "Part of a network of reactions for the thermal atomic layer deposition of Ir on itself. The slab was cut from the crystal at rev-vdW-DF2's lattice (a = 3.859 Å), and is 11.1 Å thick, with its lowest 67% of atoms held. In rev-vdW-DF2's tests of this slab with Cl, CO and an adatom, a finer k-mesh than the energies' moved an energy of adsorption by up to 0.02 eV (1.0%), a wider cell (where the site was the same) by 0.05 eV (2.3%), and more held layers by 0.06 eV (2.9%), where the percentages are of those energies' mean size.", "method": "Plane-wave PAW DFT in our DFT code. rev-vdW-DF2 made the structures and vibrations, from starts that learned potentials proposed, and r²SCAN+rVV10, optB88-vdW and RPBE are single points on those structures. optB88-vdW is close kin to rev-vdW-DF2, so their agreement shows little. RPBE has no dispersion, so it binds large fragments too weakly, to the slab and to each other. A star marks what is adsorbed. Energies are electronic, with no zero-point energy unless they say so. PET-MAD ran with D3 dispersion. The slab is Ir150, with its lowest 100 atoms held, in a cell of 1.61 nm² by 30 Å, with a dipole correction. Its k-mesh is 2×2 shifted for structures and 3×3 shifted for energies, which are extrapolated from a Gaussian smearing of 0.2 eV. Each energy had a search for lower electronic states. rev-vdW-DF2's also tested for a magnet, and the other methods have spin only where it found one. In a bond or a structure the slab's atoms are marked (s) and the layer's (l), and z is from the slab's highest atom under the layer alone. Atoms count as bonded within 1.22 times the sum of their covalent radii plus 0.1 Å, and hollows of different stacking aren't told apart. Wavenumbers are with the slab held still, so by the reduced mass the stretch of a bond to one of its atoms is too low, by up to about half where that atom is much the lighter. The layer is held still too, so the stretch of a heavy atom's bond to one of its light atoms can be several times too low. The layer's copies are spectators, and whatever the equation names is added to them. Every structure has that same count, which stay whole on the slab but are arranged anew, and its energy is taken against the layer alone, as its own search arranged it, which needn't be the lowest way. What is added can squeeze the spectators into the rest of a small cell, which can cost more than on a wide face at this coverage. Only a metal atom that is added, bare or in a complex, may bond to spectators, and not if one of its ligands is their like. Any other bond to one counts as another species, and so as another step. Whether such a layer would form, or last at a process's temperature, isn't tested here. Each reactant and product is at its lowest found, in a cell of its own with the whole layer. But Ir(acac)(CO)2* was sought by landing the free molecule, so a lower form may lie behind a barrier. A path may pass through such a form, and the values still count from the given one.", "the_layer_alone_in_rev-vdW-DF2": {"copies_by_their_bonds": {"O to 3 Ir": 12}}, "search": "The learned potential PET-MAD began 18 scans and 40 guesses with the bonds half made, tried tops in 112 further arrangements of the spectators, and refined the lowest. Another search began from a low pose of Ir(acac)(CO)2* that DFT had relaxed, and DFT also tried pulling that apart. DFT tried only the lowest few paths, and a lower one may exist. Moves between sites, of the spectators too, are taken to be faster than the step.", "known_errors": ["Against 15 barriers of small molecules on Ru, Rh, Ir and NiAl, derived from measurements (three are those of functionals that match molecular beams, one of them RPBE), the mean absolute error was 0.41 eV (46% of the mean size) in rev-vdW-DF2, 0.50 (55%) in r²SCAN+rVV10, 0.35 (39%) in optB88-vdW and 0.16 (18%) in RPBE. On average rev-vdW-DF2 put the 7 from the gas 0.56 eV (77%) too low, the 5 splittings on the surface 0.29 eV (31%) too low and the 3 recombinations 0.28 eV (22%) too high. In rev-vdW-DF2, 29 differences between them of over 0.2 eV (0.87 on average) were 58% off, and 86% had the right sign. So rev-vdW-DF2 missed our pass mark (0.2 eV and 25%, with differences under 50% off and 85% right in sign). RPBE met it. Trends between faces are barely tested. No measured case had a halogen, a precursor or a large ligand, or was on Mo or a silicide.", "In all 26 whole reactions that were checked against tabulated enthalpies (of metal halides, carbonyls and RuO₄), all four methods put the way from the gaseous precursor to the film too far uphill, by a mean 1.6 to 1.9 eV a molecule (47% to 57% of the mean size). Their spread doesn't show this error, and how it's shared among the steps is unknown.", "That check is of clean faces. Among spectators only two values were checked, water's binding among O on Ru and CO's barrier to burning among O on Rh (with 0.44 of a layer, against the measured 0.5), and the mean absolute error was 0.18 eV (20% of the mean size) in rev-vdW-DF2, 0.33 (37%) in r²SCAN+rVV10, 0.18 (21%) in optB88-vdW and 0.27 (30%) in RPBE. These are too few for a pass.", "A lower arrangement may exist. A fragment that is no step's reactant has seldom had such a start.", "Of 161 random states and tops on covered faces, a search twice as long from another seed found one lower by over 0.1 eV for 29 (18%), by 1.12 eV at most, and only a higher one for 25. It found one for 1 of the 2 that had none.", "In 14 random cases with no spin in the narrower cells, VASP's r²SCAN+rVV10 gave the saddles' heights over their two ends within 0.008 eV of this program's on average (1.0% of their mean size), and 0.04 eV at worst."], "outcome": "The top is a saddle that was converged on DFT's forces, with a negative curvature along its mode. DFT relaxations from its two sides gave the structures before and after it. Those could stop at 0.05 eV/Å, so either may be a shelf and no true minimum.", "top_above_the_reactants_eV": {"covered": {"rev-vdW-DF2": 1.61, "r²SCAN+rVV10": 1.53, "optB88-vdW": 1.84, "RPBE": 2.23, "range": "0.70 eV, 39% of their mean size (0.31 eV without RPBE)"}, "clean": {"rev-vdW-DF2": 1.02, "r²SCAN+rVV10": 0.99, "optB88-vdW": 1.22, "RPBE": 1.53}}, "top_above_the_free_molecule_eV": {"covered": {"rev-vdW-DF2": -0.23, "r²SCAN+rVV10": -0.91, "optB88-vdW": -0.03, "RPBE": 2.64, "range": "3.55 eV, 373% of their mean size (0.88 eV without RPBE)", "signs": "differ, but only by RPBE's"}, "clean": {"rev-vdW-DF2": -1.97, "r²SCAN+rVV10": -2.58, "optB88-vdW": -1.78, "RPBE": 0.57}}, "rise_of_the_top_from_the_clean_face_eV": {"rev-vdW-DF2": 1.73, "r²SCAN+rVV10": 1.67, "optB88-vdW": 1.75, "RPBE": 2.07, "range": "0.40 eV, 22% of their mean size (0.08 eV without RPBE)", "signs": "agree"}, "entrance": "PET-MAD pressed the molecule through the layer onto the slab and lifted it off in several ways, and DFT relaxed only the highest point of the lowest one or two, with the height of its centre held and springs that keep its bonds from stretching far, which can raise it. A point whose layer then moved by over 0.8 Å is passed over, so the easiest way in may be lower. It lay 3.4 Å from the slab, and at -0.49 eV against the free molecule in rev-vdW-DF2. So no clear barrier over the gas was seen, but the potential may hide one further in.", "rates": {"about": "By transition-state theory, at kT/h over the highest in free energy of the top and the two sides, with no tunnelling, diffusion or count of equivalent paths. Where two fragments meet, a constant is per site, and is to be multiplied by both coverages. The adsorbate's atoms vibrate harmonically on a rigid slab, with imaginary modes and those under 50 cm⁻¹ raised to that, which understates the entropy of what is loosely bound. They leave out the layer's own vibrations and the entropy of its arrangements. The products apart have no energy here, so no rise to them is counted.", "°C": [200, 300, 400], "forward": {"rev-vdW-DF2_zero_point_change_to_the_top_eV": -0.19, "rev-vdW-DF2_prefactor_over_the_top_at_300_°C_per_s": "1.3e+12", "log10_rate_constant_per_s": {"rev-vdW-DF2": [-3.1, -0.4, 1.5], "r²SCAN+rVV10": [-2.2, 0.3, 2.1], "optB88-vdW": [-5.5, -2.4, -0.2], "RPBE": [-9.7, -5.8, -3.1], "range": [7.5, 6.1, 5.2], "range_without_RPBE": [3.3, 2.7, 2.3]}}, "from_the_gas": {"about": "Of an ideal gas that is trapped at every collision, and then either leaves or takes this step, on 15 sites a nm². It assumes a free way to where the path begins, which may be a ready hole in the layer, so the real chance may be orders of magnitude lower.", "collisions_per_site_and_s_at_10_Pa": [4300.0, 3900.0, 3600.0], "log10_chance_per_collision_if_the_way_in_is_free": {"rev-vdW-DF2": [-2.9, -3.5, -3.8], "r²SCAN+rVV10": [0.0, 0.0, 0.0], "optB88-vdW": [-5.1, -5.3, -5.4], "RPBE": [-33.5, -28.7, -25.3], "range": [33.5, 28.7, 25.3], "range_without_RPBE": [5.1, 5.3, 5.4]}}}, "in_rev-vdW-DF2": {"apart": {"Ir(acac)(CO)2*": "Ir to 3 Ir; C to 1 Ir (×2)"}, "along_the_path": {"before": {"eV_against_the_top_on_the_structures_mesh": -0.23, "parting_C8–H9_Å": 1.13, "bonded": "Ir to 3 Ir; C to 1 Ir (×3)"}, "top": {"eV_against_the_top_on_the_structures_mesh": 0.0, "parting_C8–H9_Å": 1.51, "bonded": "Ir to 3 Ir; C to 1 Ir (×2); C to 2 Ir; H to 1 Ir"}, "after": {"eV_against_the_top_on_the_structures_mesh": -0.28, "parting_C8–H9_Å": 2.22, "bonded": "Ir to 3 Ir; C to 1 Ir (×2); C to 2 Ir; H to 1 Ir"}}, "at_the_top": {"bonds_to_the_slab_Å": {"Ir1–Ir(s)": [2.58, 2.69, 2.71], "C6–Ir(s)": [2.24], "C8–Ir(s)": [2.14, 2.17], "H9–Ir(s)": [1.65], "C16–Ir(s)": [2.04]}, "own_bonds_Å": {"C2–C6": 1.52, "Ir1–O7": 2.02, "C6–O7": 1.34, "C6–C8": 1.54, "C8–C10": 1.51, "C10–C11": 1.49, "Ir1–O15": 2.33, "C10–O15": 1.25, "Ir1–C16": 2.03, "C16–O17": 1.17, "Ir1–C18": 1.88, "C18–O19": 1.15}, "bader_charge_e": 0.03, "bader_charges_e": {"Ir1": 0.77, "C2": 0.02, "C6": 0.55, "O7": -0.97, "C8": -0.22, "C10": 0.88, "C11": 0.0, "O15": -1.04, "C16": 0.84, "O17": -1.05, "C18": 1.01, "O19": -1.07}, "work_function_eV": {"the_layer_alone": 6.26, "with_it": 5.67}, "wavenumbers_cm-1": "697i 48 54 68 84 91 102 109 131 145 151 189 219 234 236 251 268 275 345 378 417 444 451 468 471 502 522 534 584 615 627 667 801 859 934 953 989 1005 1111 1165 1186 1329 1345 1388 1402 1410 1426 1540 1845 1992 2026 2923 2935 3000 3008 3044 3066", "to_the_nearest_spectators_Å": ["H13–O(l) 2.46", "H5–O(l) 2.54", "O17–O(l) 2.77"], "structure_Å": "Ir1 0.00 0.00 2.10; C2 -3.92 -1.19 2.92; H3 -3.93 -2.28 2.94; H4 -3.77 -0.83 3.95; H5 -4.89 -0.83 2.55; C6 -2.75 -0.69 2.09; O7 -1.59 -1.14 2.61; C8 -2.72 0.79 1.68; H9 -4.19 1.14 1.63; C10 -2.36 1.66 2.86; C11 -3.35 2.59 3.48; H12 -4.20 2.00 3.88; H13 -3.77 3.28 2.73; H14 -2.88 3.16 4.30; O15 -1.25 1.49 3.39; C16 1.35 1.51 2.07; O17 1.80 2.25 2.86; C18 1.11 -1.03 3.20; O19 1.83 -1.69 3.82; Ir(s) -1.37 1.12 0.05; Ir(s) 0.07 -1.25 -0.15; Ir(s) 1.37 1.11 0.07; Ir(s) -2.74 -1.27 -0.08; Ir(s) -4.04 1.10 -0.01; O(l) -2.71 4.94 1.26; O(l) -6.70 -2.04 1.24; O(l) 4.00 2.69 1.25"}}, "notes": ["In RPBE the reactant lies above the free molecule at this structure, so barriers and rates from that state mean little there."], "run_times": ["a search for a fragment's layers with the learned potential PET-MAD (179 atoms): 2,130 s on 16 vCPUs (AMD EPYC).", "anneals by molecular dynamics, and relaxations with a learned potential, and not DFT (162 atoms): 146 s on one shared H100.", "relaxations with a learned potential, and not DFT (162 atoms): 1 s on one shared H100.", "rev-vdW-DF2 relaxation of a slab in our DFT code, 4 runs (162 atoms): 179 to 242 s each on 16 vCPUs (AMD EPYC).", "a run of our DFT code that needed more memory, 3 runs (162 to 181 atoms): 199 to 547 s each on 16 vCPUs (AMD EPYC, Intel Xeon).", "rev-vdW-DF2 single point on a slab in our DFT code, with a search for lower electronic states, 3 runs (162 to 181 atoms): 805 to 1,634 s each on 32 vCPUs (Intel Xeon).", "a search for a fragment's poses with the learned potential PET-MAD (169 atoms): 3,458 s on 16 vCPUs (AMD EPYC).", "a search for a step's saddles with the learned potential PET-MAD, 3 runs (169 to 181 atoms): 1,026 to 3,756 s each on 16 vCPUs (AMD EPYC, Intel Xeon).", "a search for a fragment's poses among spectators with the learned potential PET-MAD (181 atoms): 2,029 s on 16 vCPUs (Intel Xeon).", "rev-vdW-DF2 search for a saddle and its ends in our DFT code, with the learned potential PET-MAD choosing the steps, 3 runs (181 atoms): 2,677 to 3,920 s each on 16 vCPUs (AMD EPYC, Intel Xeon).", "r²SCAN+rVV10 single point on a slab in our DFT code, with a search for lower electronic states, 2 runs (162 to 181 atoms): 582 to 766 s each on 16 vCPUs (AMD EPYC).", "optB88-vdW single point on a slab in our DFT code, with a search for lower electronic states, 2 runs (162 to 181 atoms): 315 to 596 s each on 16 vCPUs (AMD EPYC).", "RPBE single point on a slab in our DFT code, with a search for lower electronic states, 2 runs (162 to 181 atoms): 204 to 218 s each on 16 vCPUs (AMD EPYC, Intel Xeon).", "rev-vdW-DF2 single point on a slab in our DFT code, with a search for lower electronic states (162 atoms): 308 s on 16 vCPUs (Intel Xeon).", "rev-vdW-DF2 force constants of an adsorbate by finite differences in our DFT code, 4 runs (181 atoms): 1,958 to 3,483 s each on 16 vCPUs (AMD EPYC, Intel Xeon)."]}